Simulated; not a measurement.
{"material": "amorphous Co₃₇Fe₃₀P₂₂Nb₁₁", "nominal_atomic_percent": {"Co": 37.0, "Fe": 30.0, "Nb": 11.0, "P": 22.0}, "how_its_cells_were_made": "The learned potential PET-OMat-S 1.0 cooled 4 melts of about 100 atoms (starting temperature 1700 to 1900 K) at 19 to 21 K/ps, with its pressure corrected to DFT's, to 45% of their starting temperature, and then to 300 K in a few ps. VASP, in r²SCAN at one k-point, with collinear spin from a ferromagnetic start, then relaxed each glass's atoms and volume at 0 K. So fast a quench leaves more disorder than a real glass has, and the composition may really crystallise or unmix.", "cell": "Number 2 of 4. One cell's values scatter about the glass's.", "atoms_in_the_cell": {"Co": 37, "Fe": 30, "Nb": 11, "P": 22}, "structure": {"method": "A learned potential's quench, relaxed in r²SCAN by VASP.", "cubic_cell_side_angstrom": 10.619, "positions_angstrom": {"Co": [[9.84, 1.12, 9.15], [5.03, 0.94, 0.08], [8.52, 3.23, 9.79], [9.72, 7.35, 5.29], [5.95, 2.85, 8.82], [5.73, 7.91, 1.76], [10.47, 2.57, 0.53], [6.18, 1.43, 2.79], [7.72, 5.77, 5.86], [9.04, 9.61, 5.51], [0.14, 9.42, 3.77], [0.62, 7.15, 7.54], [8.32, 6.02, 9.94], [4.67, 4.19, 7.03], [10.08, 3.06, 7.66], [5.66, 9.78, 5.92], [6.26, 4.83, 10.23], [3.61, 1.46, 2.43], [7.96, 1.88, 7.69], [10.27, 7.71, 9.76], [8.6, 9.38, 9.79], [3.41, 7.97, 2.15], [4.8, 5.81, 3.06], [8.21, 1.97, 1.47], [5.47, 8.25, 7.81], [4.92, 2.11, 5.18], [0.6, 4.91, 1.88], [10.02, 5.24, 6.52], [6.38, 3.87, 2.16], [0.03, 0.88, 4.88], [0.83, 0.64, 2.22], [10.3, 9.43, 7.85], [3.65, 4.48, 4.91], [8.49, 3.45, 5.6], [3.34, 0.15, 5.93], [9.85, 9.09, 1.47], [2.91, 10.31, 1.0]], "Fe": [[4.39, 3.3, 0.47], [2.57, 9.2, 7.89], [10.06, 2.82, 3.33], [6.14, 5.99, 8.06], [2.3, 4.61, 10.38], [7.11, 6.64, 3.69], [4.22, 6.06, 0.53], [7.17, 8.08, 5.75], [7.43, 0.93, 9.78], [8.08, 4.52, 7.92], [5.05, 8.17, 4.02], [1.31, 4.75, 4.27], [3.54, 6.63, 7.71], [8.93, 0.3, 3.09], [7.21, 10.05, 1.18], [1.13, 9.15, 5.94], [5.21, 6.35, 5.72], [7.67, 9.99, 7.55], [2.38, 1.94, 0.38], [4.93, 10.0, 2.07], [8.11, 7.52, 1.45], [3.01, 6.95, 4.62], [6.46, 7.43, 10.1], [0.92, 7.21, 3.34], [3.04, 3.96, 2.25], [3.37, 2.58, 8.87], [1.59, 6.97, 0.69], [9.52, 5.3, 4.02], [6.29, 4.34, 4.72], [7.01, 9.45, 3.54]], "Nb": [[4.04, 8.63, 10.2], [8.73, 4.47, 1.4], [8.7, 7.34, 7.8], [1.43, 1.03, 7.51], [10.55, 5.16, 9.25], [7.41, 0.95, 5.25], [1.92, 4.39, 7.07], [0.86, 9.87, 10.07], [5.14, 0.56, 7.89], [2.7, 9.85, 3.78], [2.18, 2.22, 4.44]], "P": [[0.99, 2.88, 9.25], [9.47, 0.46, 0.6], [3.81, 8.53, 6.14], [10.04, 6.51, 0.91], [1.1, 6.5, 5.62], [6.34, 9.58, 9.47], [0.14, 3.21, 5.57], [3.1, 0.31, 9.43], [6.44, 2.94, 6.59], [1.89, 7.45, 9.22], [6.59, 2.7, 0.31], [4.28, 4.72, 9.09], [1.39, 9.0, 1.82], [4.69, 3.24, 3.34], [2.59, 5.98, 2.47], [1.29, 2.8, 2.14], [9.59, 0.69, 6.87], [5.05, 0.17, 4.19], [3.41, 2.32, 6.65], [6.53, 5.92, 1.45], [8.91, 8.28, 3.5], [7.85, 2.88, 3.51]]}}, "density": {"method": "The volume that VASP's r²SCAN gave after the learned potential's quench.", "known_error": "Against 31 measured amorphous metals it was 3% high on average, and its root-mean-square error in a change was 9%.", "g_per_cm3": 7.71}}